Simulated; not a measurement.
{"formula": "Zr2Co3Pt", "space_group": "R-3m", "property": "magnetocrystalline anisotropy and orbital moments", "method": {"name": "r²SCAN with spin–orbit coupling, by second variation with a local stand-in for r²SCAN's exchange–correlation kernel in the spins' response", "program": "dft", "known_error": "On 20 ferromagnetic metals in our tests, given their measured structures and orders, it had the measured easy direction for 15 and the anisotropy constant within a factor of two for 10, but another order can reverse its sign."}, "notes": ["Orbital moments are means over a site's atoms, within atomic spheres, in second variation, and positive where parallel to the atom's spin.", "The anisotropy field is 2K/M, the magnetic hardness is √(K/μ₀M²), and the bound on the energy product is for a coercivity as large as that field.", "The finest k-mesh has 11,664 points, with 61 empty bands and a smearing of 0.1 eV.", "The anisotropy is for 0 K, and includes the dipolar energy. We haven't tested the orbital moments against measurements.", "The remaining notes are on the crystal's structure and ground state.", "r²SCAN puts the magnetic metals Cr, Fe and Co too low in energy beside many of their compounds, so one that has been made can seem unstable, most of all where that element is among its competing phases.", "r²SCAN can give a metal moments that are too large, or that the real one lacks, and can choose the wrong order."], "caution": "Some of these results are doubtful; see the notes after them.", "structure": {"cell": {"a": 4.856, "c": 13.283}, "sites": [["Zr", "6c", 0, 0, 0.3871], ["Co", "9d", 0.5, 0, 0.5], ["Pt", "3a", 0, 0, 0]], "relaxed_in": "r²SCAN", "starting_structure": "a calculated one from the Alexandria database"}, "values": {"anisotropy_constant_MJ_per_m3": 2.32, "anisotropy_energy_meV_per_magnetic_atom": 0.44, "easy_axis": "c", "direction_is_clear_of_the_k_point_error": true, "anisotropy_field_T": 13, "magnetic_hardness_parameter": 3.77, "bound_on_the_energy_product_kJ_per_m3": 41, "spin_magnetisation_T": 0.45, "orbital_moments_μB": {"spins along c": {"Zr": -0.01, "Co": 0.061, "Pt": 0.006}, "spins along a": {"Zr": -0.015, "Co": 0.075, "Pt": 0.014}}}, "ground_state": {"method": "r²SCAN", "program": "dft", "energy_above_hull_meV_per_atom": 83, "magnetic_order": "ferromagnetic"}, "notes_on_the_results": {"notes": ["Spin–orbit coupling is added to the collinear state by second variation. In r²SCAN the spin moments within atomic spheres are Zr −0.29, Co 1.62, Pt −0.05 μB.", "The easy axis is c. Spins at right angles to it, along a, cost 0.44 meV per magnetic atom more, so K = 2.32 MJ/m³, to within about 0.62 from the k-points and their smearing.", "In meV per magnetic atom, the energy along a less that along c is made of +0.47 from spin–orbit coupling in second variation and −0.04 from the dipolar fields of every atom's moment (without a sample's shape). Half the change in each element's spin–orbit energy is Zr −0.11, Co −0.20, Pt +0.72. That splits what two elements cause together equally between them, and would add up to the first part if second order were exact.", "The DFT code's own check of how the spins respond is poor here, so second variation may be far off a self-consistent result."]}, "run_times": {"this_property": ["r²SCAN single point with force-theorem magnetic anisotropy (6 atoms, 432 k-points, spin-polarised): 63 s on 4 vCPUs (Intel Xeon).", "r²SCAN single point with force-theorem magnetic anisotropy, 2 runs (6 atoms, 432 k-points, spin-polarised): 31 s (3,456-point k-mesh for the non-self-consistent bands) and 72 s (11,664-point k-mesh for the non-self-consistent bands) on 16 vCPUs (AMD EPYC).", "pymatgen, Ewald sums of magnetic dipoles: 1 s on 4 vCPUs (Intel Xeon).", "Together these used 32 vCPU-minutes."]}}